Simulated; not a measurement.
{"material": "amorphous Al₀.₉Hf₀.₁O₁.₅₅ on Si", "family": "amorphous insulators on silicon, germanium and other cubic channels", "design": {"channel": "Si", "host": "Al", "guest": "Hf", "share": 0.1, "nitrogen": 0}, "what": "one cell of amorphous Al₀.₉Hf₀.₁O₁.₅₅", "formula": "Al42Hf5O73", "method": "Quenched from the melt with the learned potential PET-MAD, which also gave the vibrations, and relaxed with its cell in r²SCAN (our DFT code). The gap with vibrations is from one snapshot, so its difference from the gap at rest is noisy. A gap is at Γ. It passes over one filled level for every 20 anions, and up to as many empty ones that are spread over fewer than ten atoms. Our DFT code is version 0.2.0, and VASP is version 6.6.1, in our patched build r10. PET-MAD gives forces in two ways, as the gradient of its energy and by a quicker direct prediction, which needn't agree with it. This cell was quenched with the gradient, and the glasses in the method's own check against measurements with the direct forces. The optical permittivity is from r²SCAN in VASP.", "check_against_measurements": {"summary": "This method failed its check, against internal photoemission from one group on 12 channels and photoemission from seven groups on silicon. Between channels, a change in the insulator's conduction edge over the channel's valence edge was 0.68 eV off (root mean square), where 0.5 was allowed and predicting no change gives 0.70. A change of insulator was 0.69 eV off for electrons, against 0.64, and 0.87 for holes, against 0.92. Without silica, both were about twice as far off as predicting no change. Against internal photoemission, the conduction edges of insulators other than silica lay 0.5 eV too low on silicon, on average, and 0.5 eV too high on germanium. Barriers for holes were 0.7 eV too high on average, and Al₂O₃'s and HfO₂'s on silicon 0.9 to 2.3 eV too high. Nine of the alloy channels weren't compared, SiGe among them. The channel's gap, which the barrier for electrons subtracts, is unchecked, as are the density, the permittivity and the bonds.", "properties": {}}, "caveats": ["By our own rule, a cell is partly crystallised if its cations' strongest Bragg peak is over half a perfect crystal's. Glassy ones have 0.15 to 0.4 of it, and some lie between.", "The hybrid's gaps of these glasses can miss those of real films by about 2 eV either way. Silica's is 9.9 eV against a measured 8.9 (Afanas'ev and Stesmans, 2000)."], "quench_ps": 14.1, "partly_crystallised": false, "density_g_cm3": 3.953, "optical_permittivity_zz": 2.939, "gap_ev": {"r2scan": 4.507, "hse06": 5.562, "dielectric_dependent_pbe0": 7.213, "dielectric_dependent_pbe0_with_vibrations": 6.941}, "cations": {"Al": {"anions_around": 4.667, "median_bond_angstrom": 1.816}, "Hf": {"anions_around": 6.8, "median_bond_angstrom": 2.123}}, "largest_force_left_ev_angstrom": 0.024, "structure_from_learned_potential": {"lattice_angstrom": [[11.023, 0.0, 0.0], [0.0, 11.023, 0.0], [0.0, 0.0, 11.023]], "sites_fractional": [["Al", 0.1791, 0.1854, 0.4371], ["O", 0.1151, 0.1268, 0.7983], ["Al", 0.6306, 0.4729, 0.7139], ["O", 0.6713, 0.2601, 0.3055], ["O", 0.3966, 0.7219, 0.5684], ["O", 0.0479, 0.0245, 0.0161], ["O", 0.0446, 0.3262, 0.0748], ["Al", 0.6836, 0.7106, 0.292], ["O", 0.5464, 0.7029, 0.3767], ["Al", 0.7987, 0.9013, 0.5139], ["O", 0.4135, 0.7784, 0.8086], ["Hf", 0.3231, 0.0721, 0.2386], ["O", 0.8034, 0.7669, 0.383], ["O", 0.2605, 0.8501, 0.9437], ["Al", 0.1275, 0.5158, 0.7261], ["O", 0.6589, 0.0341, 0.1909], ["O", 0.5101, 0.0398, 0.757], ["O", 0.964, 0.9236, 0.5592], ["O", 0.6813, 0.805, 0.8166], ["O", 0.0912, 0.6742, 0.7942], ["O", 0.921, 0.1655, 0.6429], ["O", 0.7028, 0.179, 0.7616], ["O", 0.9085, 0.9318, 0.1927], ["O", 0.7357, 0.5483, 0.6146], ["O", 0.5602, 0.2006, 0.9393], ["Al", 0.174, 0.0978, 0.9528], ["Al", 0.8867, 0.2657, 0.1029], ["O", 0.0906, 0.3047, 0.5042], ["Al", 0.3977, 0.9433, 0.8426], ["Al", 0.3239, 0.5823, 0.5922], ["Al", 0.2942, 0.4525, 0.8995], ["Hf", 0.6746, 0.9881, 0.8149], ["Al", 0.2977, 0.8505, 0.0945], ["O", 0.3181, 0.0848, 0.887], ["O", 0.3024, 0.9469, 0.7043], ["O", 0.6624, 0.3916, 0.8409], ["Al", 0.4521, 0.0956, 0.5316], ["Al", 0.9475, 0.3091, 0.5782], ["O", 0.9787, 0.4969, 0.396], ["O", 0.5236, 0.659, 0.0098], ["O", 0.2639, 0.7213, 0.1772], ["Al", 0.5472, 0.5499, 0.1128], ["Al", 0.6362, 0.3171, 0.4755], ["O", 0.0501, 0.8392, 0.3495], ["Al", 0.018, 0.0487, 0.6802], ["O", 0.5763, 0.6153, 0.7583], ["O", 0.7877, 0.0262, 0.4165], ["O", 0.1613, 0.8163, 0.5815], ["Al", 0.4562, 0.297, 0.0244], ["O", 0.6791, 0.7887, 0.5728], ["Al", 0.5327, 0.7908, 0.5125], ["O", 0.9248, 0.7908, 0.9884], ["O", 0.4666, 0.9357, 0.5207], ["O", 0.9283, 0.6587, 0.2009], ["Al", 0.2764, 0.708, 0.859], ["Al", 0.0073, 0.385, 0.9278], ["Al", 0.9423, 0.9433, 0.9295], ["Al", 0.0459, 0.0297, 0.1868], ["Al", 0.8851, 0.5609, 0.6503], ["Al", 0.3143, 0.8647, 0.5655], ["O", 0.6965, 0.8038, 0.1581], ["O", 0.6044, 0.45, 0.3856], ["Al", 0.9577, 0.6656, 0.8968], ["Al", 0.4804, 0.5479, 0.3652], ["Al", 0.7211, 0.2614, 0.9117], ["O", 0.4094, 0.3504, 0.8676], ["O", 0.5391, 0.915, 0.9552], ["O", 0.3082, 0.3865, 0.0632], ["O", 0.9765, 0.4383, 0.6839], ["O", 0.7337, 0.2293, 0.0742], ["O", 0.1496, 0.0728, 0.5711], ["O", 0.999, 0.9131, 0.7804], ["O", 0.5538, 0.3705, 0.6217], ["O", 0.3449, 0.1337, 0.4116], ["O", 0.1415, 0.4916, 0.1948], ["O", 0.2112, 0.16, 0.1085], ["O", 0.9533, 0.6837, 0.5769], ["O", 0.8519, 0.4079, 0.1841], ["O", 0.5693, 0.392, 0.1083], ["Al", 0.7063, 0.6958, 0.7025], ["O", 0.4517, 0.1848, 0.1562], ["Hf", 0.9705, 0.6792, 0.3898], ["Al", 0.9749, 0.5094, 0.1528], ["Al", 0.5824, 0.917, 0.1096], ["O", 0.9245, 0.1483, 0.2057], ["O", 0.9736, 0.5348, 0.9862], ["Hf", 0.1569, 0.462, 0.4024], ["Al", 0.8616, 0.7931, 0.1376], ["O", 0.6744, 0.5738, 0.2092], ["O", 0.2692, 0.8959, 0.4057], ["O", 0.4254, 0.9266, 0.166], ["O", 0.1136, 0.0715, 0.3412], ["O", 0.7548, 0.9883, 0.6479], ["O", 0.8514, 0.649, 0.7815], ["O", 0.8041, 0.0142, 0.9348], ["O", 0.2965, 0.5632, 0.7567], ["O", 0.1941, 0.9377, 0.1808], ["Al", 0.1062, 0.943, 0.4623], ["Al", 0.2784, 0.5654, 0.1358], ["O", 0.1444, 0.4097, 0.8482], ["O", 0.5964, 0.1654, 0.5353], ["Al", 0.6944, 0.4113, 0.2419], ["O", 0.2718, 0.5947, 0.9764], ["Al", 0.0319, 0.7976, 0.6661], ["O", 0.4199, 0.5487, 0.2156], ["Al", 0.1868, 0.3198, 0.1524], ["Al", 0.758, 0.1462, 0.6037], ["Al", 0.2549, 0.0974, 0.7186], ["Al", 0.1984, 0.7893, 0.3078], ["O", 0.8832, 0.2914, 0.9273], ["O", 0.7904, 0.301, 0.5319], ["O", 0.3675, 0.1847, 0.645], ["O", 0.1718, 0.5307, 0.5775], ["O", 0.3599, 0.5037, 0.4572], ["Al", 0.809, 0.0437, 0.2621], ["Hf", 0.5161, 0.2348, 0.7579], ["O", 0.1597, 0.6468, 0.374], ["Al", 0.6149, 0.1877, 0.1738], ["Al", 0.5486, 0.7303, 0.8749], ["O", 0.2098, 0.3002, 0.3111]]}, "structure_after_r2scan": {"lattice_angstrom": [[11.004, -0.237, -0.053], [-0.237, 11.314, 0.203], [-0.053, 0.203, 10.783]], "sites_fractional": [["Al", 0.1821, 0.1846, 0.4439], ["O", 0.1139, 0.1295, 0.7982], ["Al", 0.6283, 0.4811, 0.7072], ["O", 0.6594, 0.2629, 0.3117], ["O", 0.3958, 0.7231, 0.5565], ["O", 0.0484, 0.0176, 0.0119], ["O", 0.0426, 0.3322, 0.0938], ["Al", 0.6746, 0.701, 0.2733], ["O", 0.5502, 0.6938, 0.3749], ["Al", 0.7984, 0.9231, 0.5278], ["O", 0.4055, 0.7851, 0.7937], ["Hf", 0.3206, 0.0613, 0.2571], ["O", 0.8175, 0.7344, 0.3309], ["O", 0.261, 0.8434, 0.9374], ["Al", 0.1256, 0.5193, 0.7297], ["O", 0.6569, 0.0331, 0.1837], ["O", 0.51, 0.0492, 0.7449], ["O", 0.9607, 0.9254, 0.5635], ["O", 0.6712, 0.8112, 0.8018], ["O", 0.0904, 0.6739, 0.7999], ["O", 0.92, 0.1693, 0.6463], ["O", 0.704, 0.1838, 0.7771], ["O", 0.9152, 0.9263, 0.1882], ["O", 0.7377, 0.5591, 0.6105], ["O", 0.5515, 0.2069, 0.9402], ["Al", 0.1723, 0.0992, 0.9538], ["Al", 0.8818, 0.2685, 0.1128], ["O", 0.0926, 0.3037, 0.5073], ["Al", 0.3948, 0.9445, 0.836], ["Al", 0.3234, 0.585, 0.5905], ["Al", 0.2959, 0.4506, 0.9033], ["Hf", 0.6699, 0.9916, 0.822], ["Al", 0.2947, 0.8603, 0.0909], ["O", 0.3124, 0.0725, 0.8865], ["O", 0.3194, 0.9693, 0.678], ["O", 0.6669, 0.3985, 0.8359], ["Al", 0.454, 0.079, 0.5677], ["Al", 0.9496, 0.3137, 0.5815], ["O", 0.9896, 0.4879, 0.3735], ["O", 0.5166, 0.6517, 0.9897], ["O", 0.2693, 0.7307, 0.1782], ["Al", 0.5418, 0.546, 0.0982], ["Al", 0.6336, 0.3177, 0.4734], ["O", 0.0521, 0.8322, 0.3607], ["Al", 0.0115, 0.0508, 0.6845], ["O", 0.5717, 0.6207, 0.7383], ["O", 0.7827, 0.008, 0.3985], ["O", 0.1643, 0.8267, 0.5904], ["Al", 0.4521, 0.2943, 0.0261], ["O", 0.6956, 0.794, 0.5565], ["Al", 0.5398, 0.7901, 0.5022], ["O", 0.9175, 0.7826, 0.9975], ["O", 0.4816, 0.9299, 0.5162], ["O", 0.9679, 0.6547, 0.1939], ["Al", 0.2725, 0.7045, 0.8597], ["Al", 0.0085, 0.3891, 0.9401], ["Al", 0.9367, 0.9315, 0.9388], ["Al", 0.0504, 0.0343, 0.1814], ["Al", 0.8838, 0.5639, 0.6607], ["Al", 0.3224, 0.8632, 0.5595], ["O", 0.6847, 0.8075, 0.1502], ["O", 0.6057, 0.4509, 0.3795], ["Al", 0.9563, 0.6633, 0.9101], ["Al", 0.4826, 0.5425, 0.3641], ["Al", 0.7174, 0.2715, 0.9177], ["O", 0.4124, 0.3612, 0.8584], ["O", 0.5312, 0.9221, 0.9488], ["O", 0.3077, 0.3654, 0.0544], ["O", 0.9728, 0.443, 0.6852], ["O", 0.7255, 0.235, 0.0826], ["O", 0.1418, 0.0747, 0.575], ["O", 0.9956, 0.911, 0.7853], ["O", 0.5556, 0.3774, 0.6153], ["O", 0.3457, 0.123, 0.4296], ["O", 0.1591, 0.4871, 0.2004], ["O", 0.1983, 0.1538, 0.1164], ["O", 0.9589, 0.6822, 0.5796], ["O", 0.8469, 0.4062, 0.1884], ["O", 0.5624, 0.3935, 0.1033], ["Al", 0.7119, 0.7023, 0.6957], ["O", 0.4476, 0.1793, 0.1652], ["Hf", 0.9802, 0.6663, 0.3898], ["Al", 0.9842, 0.5007, 0.1722], ["Al", 0.5771, 0.9176, 0.1077], ["O", 0.9231, 0.1404, 0.1985], ["O", 0.9766, 0.5308, 0.9931], ["Hf", 0.1676, 0.4567, 0.4029], ["Al", 0.8712, 0.7793, 0.1624], ["O", 0.673, 0.5714, 0.1899], ["O", 0.2735, 0.9005, 0.4007], ["O", 0.4234, 0.9305, 0.1664], ["O", 0.1189, 0.0688, 0.3422], ["O", 0.7506, 0.0046, 0.6519], ["O", 0.8488, 0.6537, 0.7878], ["O", 0.8022, 0.0029, 0.9413], ["O", 0.2946, 0.5698, 0.7581], ["O", 0.1904, 0.9337, 0.1812], ["Al", 0.1061, 0.9423, 0.4665], ["Al", 0.2783, 0.5832, 0.1434], ["O", 0.1423, 0.4111, 0.8525], ["O", 0.5941, 0.1722, 0.5506], ["Al", 0.6871, 0.4103, 0.2328], ["O", 0.2718, 0.5888, 0.9805], ["Al", 0.0312, 0.7991, 0.6721], ["O", 0.4206, 0.5489, 0.2107], ["Al", 0.1915, 0.3133, 0.1573], ["Al", 0.7538, 0.1631, 0.6212], ["Al", 0.2502, 0.1018, 0.7166], ["Al", 0.1972, 0.792, 0.3072], ["O", 0.8818, 0.2959, 0.9364], ["O", 0.79, 0.3079, 0.5373], ["O", 0.363, 0.1984, 0.6525], ["O", 0.1708, 0.5277, 0.5776], ["O", 0.3619, 0.5024, 0.4614], ["Al", 0.8106, 0.0269, 0.2445], ["Hf", 0.5138, 0.2468, 0.7555], ["O", 0.1684, 0.647, 0.3758], ["Al", 0.6099, 0.1799, 0.1851], ["Al", 0.5393, 0.7265, 0.8529], ["O", 0.2186, 0.2976, 0.3192]]}, "run_times": ["r²SCAN and HSE06 on the channel's crystal in our DFT code (8 atoms): 26 s on 16 vCPUs (Intel Xeon).", "melt and quench of the insulator on the channel with PET-MAD, 10 runs (234 atoms): 991 to 3,363 s each on 16 vCPUs (AMD EPYC).", "r²SCAN relaxation of the stack in our DFT code, 10 runs (234 atoms): 95 to 232 s each on 16 vCPUs (AMD EPYC, Intel Xeon).", "melt, quench and vibrations of the glass with PET-MAD, on its energy's gradient, 6 runs (120 atoms): 5,559 to 5,728 s each on 4 vCPUs (AMD EPYC).", "r²SCAN relaxation of the glass in our DFT code, 6 runs (120 atoms): 136 to 316 s each on 16 vCPUs (AMD EPYC, Intel Xeon).", "levels of the glass in our DFT code, once with HSE06 and twice with dielectric-dependent PBE0, 6 runs (120 atoms): 265 to 451 s each on 16 vCPUs (AMD EPYC, Intel Xeon)."]}